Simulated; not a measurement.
{"formula": "La2MnTiS6", "space_group": "P2_1/c", "property": "altermagnetism and spin splitting", "method": {"name": "r²SCAN", "program": "dft", "known_error": "Its classing of a given order agreed with a second analysis for all 137 antiferromagnets in our tests, so it is as sure as the calculated order and structure."}, "notes": ["These values belong to the calculated collinear order, which may well not be the real one, and another order would have others.", "The remaining notes are on the crystal's structure and ground state.", "r²SCAN can choose the wrong magnetic order, or give one to a crystal that really has none."], "caution": "The crystal's structure or ground state is in some doubt; see the notes after the results.", "structure": {"cell": {"a": 6.456, "b": 7.115, "c": 11.352, "beta": 124.31}, "sites": [["La", "4e", 0.2149, 0.0964, 0.7488], ["Mn", "2a", 0, 0, 0], ["Ti", "2d", 0.5, 0, 0.5], ["S", "4e", 0.1386, 0.1827, 0.4495], ["S", "4e", 0.2716, 0.6971, 0.448], ["S", "4e", 0.3586, 0.0215, 0.2532]], "relaxed_in": "r²SCAN", "starting_structure": "a calculated one from the Alexandria database"}, "values": {"is_altermagnet": false, "largest_spin_moment_within_a_sphere_μB": 4.19, "best_other_order_less_best_altermagnet_meV_per_magnetic_atom": -9.1}, "ground_state": {"method": "r²SCAN", "program": "dft", "energy_above_hull_meV_per_atom": 0, "magnetic_order": "antiferromagnetic"}, "notes_on_the_results": {"notes": ["In the calculated order, spins are parallel out to 6.46 Å, and opposed in half of the Mn–Mn pairs at 6.70 Å and in half at 6.73 Å. The real crystal's pattern can be another.", "It isn't an altermagnet, since a translation takes one spin's atoms to the other's, which makes the two spins' bands the same at every k-point. Of the orders that were searched, the best altermagnet lies 9.1 meV per Mn higher. That compares the best order of each sort on the structure and k-points of the search's rougher runs, and so leaves out what each gains by relaxing.", "The remaining notes are on the crystal's structure and ground state.", "Without a U, the gap in r²SCAN of a compound with moments on an open d shell can be several times too narrow."]}}